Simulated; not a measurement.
{"formula": "Ba2Mg3Zn4", "space_group": "Cmce", "property": "orbital make-up of the electronic states", "method": {"name": "r²SCAN, with Löwdin's projections of the states", "program": "our DFT code", "known_error": "In our tests on 61 crystals, our DFT code and VASP agreed within 0.05 eV on a centre and 1 point on a share nine times in ten, but another choice of orbitals often changes a share by 10 to 60% of itself, and typically moves a centre by 0.1 eV, or by 0.3 for an early metal's d and 0.7 for a metal's p."}, "notes": ["Our DFT code projects the states on free atoms' orbitals, made orthogonal by Löwdin's method, and our own script averages over energy, so counts and shares are approximate.", "A shell's centre is the mean energy of the middle 80% of its filled states, over all its element's atoms, and its marks are the means around their 10% and 90% points. Its count includes its share of the bonds, so a formally empty shell has one too.", "In our tests against measurement (in arXiv:1505.05245 and arXiv:2007.11150), r²SCAN put the d states of Zn and Cd 1.6 to 3.2 eV too high.", "Energies are from the Fermi level, and states are counted down to −17 eV. A shell may have gaps between its marks, so its centre is a mean and needn't be a level. Weight in a distant band can pull a mark far out, and the centre too.", "Densities of states are of both spins, and are converged to about 5%, except beside narrow peaks and in dips. Those at the Fermi level are averaged over about 0.1 eV, so beside a steep edge they take in its tail.", "The empty d shell of Ba is projected on for the shares, and not for the counts.", "The d shell of Ba is wide enough to take in part of the neighbours' states, so its weight at the Fermi level can be too high.", "These states are calculated without spin–orbit coupling, which would split Ba 5p."], "caution": "Some of these results are doubtful; see the notes after them.", "values": {"filled_shells": {"Ba 5p": {"electrons_per_atom": 6.0, "centre_eV": -13.92, "lower_mark_eV": -14.1, "upper_mark_eV": -13.7}, "Zn 3d": {"electrons_per_atom": 10.0, "centre_eV": -7.31, "lower_mark_eV": -7.5, "upper_mark_eV": -7.1}}, "states_at_the_fermi_level_per_eV_per_atom": 0.54, "mean_states_per_eV_per_atom_in_ranges_from_the_fermi_level": {"−1.5 to 0 eV": 0.49, "−0.3 to 0 eV": 0.57, "0 to 0.3 eV": 0.55, "0 to 1.5 eV": 0.54}, "shares_at_the_fermi_level_percent": {"Ba 5d": 43, "the rest": 57}, "states_at_the_fermi_level_per_eV_per_atom_of_its_element": {"Ba 5d": 1.04, "Zn 3d": 0.006}}, "structure": {"cell": {"a": 6.584, "b": 17.854, "c": 7.887}, "sites": [["Ba", "8f", 0, 0.1038, 0.4002], ["Mg", "4a", 0, 0, 0], ["Mg", "8e", 0.25, 0.2695, 0.25], ["Zn", "8e", 0.25, 0.4296, 0.25], ["Zn", "8f", 0, 0.1569, -0.0232]], "relaxed_in": "r²SCAN", "starting_structure": "a calculated one from the Alexandria database"}, "ground_state": {"method": "r²SCAN", "program": "our DFT code", "energy_above_hull_meV_per_atom": 99, "magnetic_order": "none"}, "notes_on_the_results": {"notes": ["Within 1.5 eV of the Fermi level the density of states, per eV and atom and averaged over about 0.1 eV, is highest (0.66) at −0.30 eV. Within 1.5 eV of the Fermi level it is lowest (0.34) at −1.30 eV.", "The rest of the states lies in shells that aren't named, such as most elements' outer s, or in no orbital, as between the atoms. At the Fermi level it is so large that the named shells are a poor description. Most metals' empty p shells aren't projected on, so their neighbours' counts and shares take in part of that weight.", "The remaining notes are on the crystal's structure and ground state.", "The crystal's relaxation moved far from the starting structure."]}, "run_times": {"this_property": ["Our DFT code, r²SCAN single point with density of states, 2 runs (18 atoms, 180 k-points, 1,089-point k-mesh for the density of states): 2.2 to 2.4 min each on 16 vCPUs (Intel Xeon).", "Of these, the runs added for the analysis of the shells (methods run: r²SCAN) used 38 vCPU-minutes.", "Of these, the runs added for the analysis of the Fermi level (methods run: r²SCAN) used 35 vCPU-minutes.", "A calculation may also rest on runs that weren't added for it."]}}